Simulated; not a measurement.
{"step": "Rh(acac)3* → Rh(CH3C(O)CHC(CH2)O)(acac)2* + H*", "covered_by": "Zn*, 25 in the cell, or 15.9 a nm²", "abbreviations": {"acac": "acetylacetonate, C5H7O2"}, "face": "Rh(111)", "about": "Part of a network of reactions for the thermal atomic layer deposition of Rh on itself. The slab was cut from the crystal at rev-vdW-DF2's lattice (a = 3.811 Å), and is 6.6 Å thick, with its lowest 50% of atoms held. In rev-vdW-DF2's tests of this slab with Cl, CO and an adatom, a finer k-mesh than the energies' moved an energy of adsorption by up to 0.01 eV (0.6%), a wider cell (where the site was the same) by 0.04 eV (2.1%), and more held layers by 0.06 eV (3.0%), where the percentages are of those energies' mean size. The clean slab has no moment in rev-vdW-DF2, but r²SCAN+rVV10 has a magnetic state that is 3 meV an atom lower, which isn't used.", "method": "Plane-wave PAW DFT in our DFT code. rev-vdW-DF2 made the structures and vibrations, from starts that learned potentials proposed, and r²SCAN+rVV10, optB88-vdW and RPBE are single points on those structures. optB88-vdW is close kin to rev-vdW-DF2, so their agreement shows little. RPBE has no dispersion, so it binds large fragments too weakly, to the slab and to each other. A star marks what is adsorbed. Energies are electronic, with no zero-point energy unless they say so. PET-MAD ran with D3 dispersion. The slab is Rh100, with its lowest 50 atoms held, in a cell of 1.57 nm² by 30 Å, with a dipole correction. Its k-mesh is 2×2 shifted for structures and 3×3 for energies, which are extrapolated from a Gaussian smearing of 0.2 eV. Each energy had a search for lower electronic states. rev-vdW-DF2's also tested for a magnet, and the other methods have spin only where it found one. In a bond or a structure the slab's atoms are marked (s) and the layer's (l), and z is from the slab's highest atom under the layer alone. Atoms count as bonded within 1.22 times the sum of their covalent radii plus 0.1 Å, and hollows of different stacking aren't told apart. Wavenumbers are with the slab held still, so by the reduced mass the stretch of a bond to one of its atoms is too low, by up to about half where that atom is much the lighter. The layer is held still too, so the stretch of a heavy atom's bond to one of its light atoms can be several times too low. The layer serves as the surface. Its atoms stay near their places in the lowest arrangement found in which all touch the slab, and none of the slab's moves by over about 1.8 Å. Each energy is taken against that layer alone. Whatever the equation names is added to the whole layer. Whether such a layer would form, or last at a process's temperature, isn't tested here. Each reactant and product is at its lowest found, in a cell of its own with the whole layer. But Rh(acac)3* was sought by landing the free molecule, so a lower form may lie behind a barrier. A path may pass through such a form, and the values still count from the given one.", "the_layer_alone_in_rev-vdW-DF2": {"copies_by_their_bonds": {"Zn to 3 Rh": 25}, "contacts_of_bonding_length_between_copies": {"Zn–Zn": 75}}, "search": "The learned potential PET-MAD began 18 scans and 40 guesses with the bonds half made, and refined the lowest. DFT tried 2 of its lowest paths, and a lower one may exist. Moves between sites are taken to be faster than the step.", "known_errors": ["Against 15 barriers of small molecules on Ru, Rh, Ir and NiAl, derived from measurements (three are those of functionals that match molecular beams, one of them RPBE), the mean absolute error was 0.41 eV (46% of the mean size) in rev-vdW-DF2, 0.50 (55%) in r²SCAN+rVV10, 0.35 (39%) in optB88-vdW and 0.16 (18%) in RPBE. On average rev-vdW-DF2 put the 7 from the gas 0.56 eV (77%) too low, the 5 splittings on the surface 0.29 eV (31%) too low and the 3 recombinations 0.28 eV (22%) too high. In rev-vdW-DF2, 29 differences between them of over 0.2 eV (0.87 on average) were 58% off, and 86% had the right sign. So rev-vdW-DF2 missed our pass mark (0.2 eV and 25%, with differences under 50% off and 85% right in sign). RPBE met it. Trends between faces are barely tested. No measured case had a halogen, a precursor or a large ligand, or was on Mo or a silicide.", "In all 26 whole reactions that were checked against tabulated enthalpies (of metal halides, carbonyls and RuO₄), all four methods put the way from the gaseous precursor to the film too far uphill, by a mean 1.6 to 1.9 eV a molecule (47% to 57% of the mean size). Their spread doesn't show this error, and how it's shared among the steps is unknown.", "That check is of clean faces. Among spectators only two values were checked, water's binding among O on Ru and CO's barrier to burning among O on Rh (with 0.44 of a layer, against the measured 0.5), and the mean absolute error was 0.18 eV (20% of the mean size) in rev-vdW-DF2, 0.33 (37%) in r²SCAN+rVV10, 0.18 (21%) in optB88-vdW and 0.27 (30%) in RPBE. These are too few for a pass.", "A lower arrangement may exist. A fragment that is no step's reactant has seldom had such a start.", "Of 161 random states and tops on covered faces, a search twice as long from another seed found one lower by over 0.1 eV for 29 (18%), by 1.12 eV at most, and only a higher one for 25. It found one for 1 of the 2 that had none.", "In 14 random cases with no spin in the narrower cells, VASP's r²SCAN+rVV10 gave the saddles' heights over their two ends within 0.008 eV of this program's on average (1.0% of their mean size), and 0.04 eV at worst."], "outcome": "The top is a saddle that was converged on DFT's forces, with a negative curvature along its mode. DFT relaxations from its two sides gave the structures before and after it. Those could stop at 0.05 eV/Å, so either may be a shelf and no true minimum.", "top_above_the_reactants_eV": {"covered": {"rev-vdW-DF2": 1.79, "r²SCAN+rVV10": 1.54, "optB88-vdW": 1.74, "RPBE": 3.26, "range": "1.72 eV, 83% of their mean size (0.25 eV without RPBE)"}, "clean": {"rev-vdW-DF2": 0.39, "r²SCAN+rVV10": 0.33, "optB88-vdW": 0.5, "RPBE": 0.5}}, "top_above_the_free_molecule_eV": {"covered": {"rev-vdW-DF2": 1.29, "r²SCAN+rVV10": 0.89, "optB88-vdW": 1.02, "RPBE": 3.55, "range": "2.66 eV, 158% of their mean size (0.40 eV without RPBE)", "signs": "agree"}, "clean": {"rev-vdW-DF2": -2.05, "r²SCAN+rVV10": -2.94, "optB88-vdW": -2.02, "RPBE": 2.06}}, "rise_of_the_top_from_the_clean_face_eV": {"rev-vdW-DF2": 3.33, "r²SCAN+rVV10": 3.83, "optB88-vdW": 3.04, "RPBE": 1.49, "range": "2.34 eV, 80% of their mean size (0.79 eV without RPBE)", "signs": "agree"}, "rates": {"about": "By transition-state theory, at kT/h over the highest in free energy of the top and the two sides, with no tunnelling, diffusion or count of equivalent paths. Where two fragments meet, a constant is per site, and is to be multiplied by both coverages. The adsorbate's atoms vibrate harmonically on a rigid slab, with imaginary modes and those under 50 cm⁻¹ raised to that, which understates the entropy of what is loosely bound. They leave out the layer's own vibrations and the entropy of its arrangements. The products apart have no energy here, so no rise to them is counted.", "°C": [200, 300, 400], "forward": {"rev-vdW-DF2_zero_point_change_to_the_top_eV": -0.24, "rev-vdW-DF2_prefactor_over_the_top_at_300_°C_per_s": "3.3e+11", "log10_rate_constant_per_s": {"rev-vdW-DF2": [-5.0, -2.1, 0.0], "r²SCAN+rVV10": [-2.4, 0.1, 1.9], "optB88-vdW": [-4.4, -1.6, 0.4], "RPBE": [-20.6, -15.0, -11.0], "range": [18.2, 15.1, 12.9], "range_without_RPBE": [2.6, 2.2, 1.9]}}, "from_the_gas": {"about": "Of an ideal gas that is trapped at every collision, and then either leaves or takes this step, on 15 sites a nm².", "collisions_per_site_and_s_at_10_Pa": [4000.0, 3700.0, 3400.0], "log10_chance_per_collision": {"rev-vdW-DF2": [-19.0, -16.8, -15.2], "r²SCAN+rVV10": [-14.7, -13.2, -12.2], "optB88-vdW": [-16.2, -14.5, -13.2], "RPBE": [-43.0, -36.6, -32.1], "range": [28.3, 23.4, 19.9], "range_without_RPBE": [4.3, 3.6, 3.0]}}}, "in_rev-vdW-DF2": {"apart": {"Rh(acac)3*": "no bond to the slab"}, "along_the_path": {"before": {"eV_against_the_top_on_the_structures_mesh": -1.78, "parting_C2–H4_Å": 1.1, "bonded": "no bond to the slab"}, "top": {"eV_against_the_top_on_the_structures_mesh": 0.0, "parting_C2–H4_Å": 1.69, "bonded": "H to 1 Zn; O to 1 Zn"}, "after": {"eV_against_the_top_on_the_structures_mesh": -0.82, "parting_C2–H4_Å": 2.95, "bonded": "C to 1 Zn; H to 2 Zn"}}, "at_the_top": {"bonds_to_the_slab_Å": {"H4–Zn(l)": [1.77], "O7–Zn(l)": [2.22]}, "own_bonds_Å": {"C2–C6": 1.4, "Rh1–O7": 2.08, "C6–O7": 1.35, "C6–C8": 1.44, "C8–C10": 1.42, "C10–C11": 1.5, "Rh1–O15": 2.03, "C10–O15": 1.28, "C16–C20": 1.51, "Rh1–O21": 2.01, "C20–O21": 1.28, "C20–C22": 1.4, "C22–C24": 1.4, "C24–C25": 1.51, "Rh1–O29": 2.0, "C24–O29": 1.28, "C30–C34": 1.5, "Rh1–O35": 2.0, "C34–O35": 1.28, "C34–C36": 1.41, "C36–C38": 1.4, "C38–C39": 1.5, "Rh1–O43": 2.02, "C38–O43": 1.29}, "bader_charge_e": -0.65, "bader_charges_e": {"Rh1": 1.4, "C2": -0.1, "C6": 0.58, "O7": -1.09, "C8": -0.15, "C10": 0.75, "C11": 0.01, "O15": -1.05, "C16": 0.02, "C20": 0.75, "O21": -1.05, "C22": -0.05, "C24": 0.75, "C25": 0.02, "O29": -1.04, "C30": 0.01, "C34": 0.74, "O35": -1.04, "C36": -0.06, "C38": 0.73, "C39": 0.0, "O43": -1.06}, "work_function_eV": {"the_layer_alone": 4.65, "with_it": 3.52}, "wavenumbers_cm-1": "1081i 19 25 30 37 47 53 59 61 76 80 83 84 101 113 115 149 150 165 172 176 176 197 200 203 216 218 229 258 259 267 278 296 324 332 340 368 423 427 433 438 453 456 527 541 542 582 619 638 642 653 656 678 682 684 751 755 765 795 872 890 918 928 934 940 949 987 989 996 1004 1004 1007 1011 1012 1013 1018 1019 1155 1181 1191 1202 1255 1258 1273 1305 1333 1340 1343 1346 1347 1385 1397 1404 1406 1409 1414 1419 1420 1421 1421 1428 1437 1458 1461 1470 1503 1510 1516 1544 2926 2933 2934 2955 2957 2990 2994 2997 3011 3014 3030 3034 3036 3044 3046 3052 3053 3099 3115 3131", "structure_Å": "Rh1 0.00 0.00 6.08; C2 1.90 3.04 4.75; H3 2.82 2.47 4.88; H4 2.44 3.94 3.43; H5 1.84 4.01 5.24; C6 0.71 2.30 4.66; O7 0.76 0.98 4.40; C8 -0.58 2.93 4.76; H9 -0.60 4.03 4.78; C10 -1.68 2.31 5.40; C11 -2.97 3.07 5.60; H12 -3.15 3.19 6.67; H13 -2.95 4.05 5.11; H14 -3.81 2.48 5.19; O15 -1.68 1.13 5.91; C16 1.65 2.68 8.98; H17 1.29 3.62 8.53; H18 2.71 2.57 8.71; H19 1.56 2.74 10.07; C20 0.86 1.52 8.40; O21 0.94 1.44 7.13; C22 0.15 0.67 9.26; H23 0.19 0.90 10.32; C24 -0.60 -0.46 8.89; C25 -1.30 -1.27 9.94; H26 -1.10 -0.90 10.95; H27 -0.99 -2.32 9.87; H28 -2.39 -1.24 9.75; O29 -0.76 -0.91 7.70; C30 3.09 -2.94 6.10; H31 3.05 -4.03 6.02; H32 3.59 -2.64 7.03; H33 3.70 -2.55 5.26; C34 1.72 -2.32 6.02; O35 1.69 -1.06 6.26; C36 0.61 -3.13 5.73; H37 0.76 -4.21 5.74; C38 -0.69 -2.69 5.44; C39 -1.82 -3.69 5.45; H40 -2.63 -3.37 4.78; H41 -2.23 -3.70 6.47; H42 -1.49 -4.70 5.18; O43 -1.04 -1.48 5.18; Zn(l) 1.81 3.01 2.07; Zn(l) 0.41 0.57 2.25"}}, "notes": ["Rh(acac)3* is bound differently on the clean face (C to 1 Rh (×5); O to 1 Rh (×3)), so the two faces' values are of unlike states.", "Rh(acac)3* is taken as it lands from the gas, with no full bond from its Rh to the slab. A form with one may be much lower, and may be the one in which it lands on another face.", "In RPBE the reactant lies above the free molecule at this structure, so barriers and rates from that state mean little there."], "run_times": ["a search for a fragment's layers with the learned potential PET-MAD (133 atoms): 1,267 s on 16 vCPUs (AMD EPYC).", "anneals by molecular dynamics, and relaxations with a learned potential, and not DFT (125 atoms): 46 s on one shared H100.", "relaxations with a learned potential, and not DFT (125 atoms): 1 s on one shared H100.", "rev-vdW-DF2 relaxation of a slab in our DFT code, 2 runs (125 atoms): 81 to 326 s each on 16 vCPUs (AMD EPYC, Intel Xeon).", "rev-vdW-DF2 single point on a slab in our DFT code, with a search for lower electronic states, 2 runs (125 atoms): 62 to 1,371 s each on 16 vCPUs (AMD EPYC, Intel Xeon).", "a search for a fragment's poses with the learned potential PET-MAD (168 atoms): 1,834 s on 16 vCPUs (Intel Xeon).", "a search for a step's saddles with the learned potential PET-MAD (168 atoms): 3,917 s on 16 vCPUs (Intel Xeon).", "rev-vdW-DF2 search for a saddle and its ends in our DFT code, with the learned potential PET-MAD choosing the steps (168 atoms): 4,658 s on 16 vCPUs (Intel Xeon).", "a run of our DFT code that needed more memory, 2 runs (125 to 168 atoms): 527 to 582 s each on 16 vCPUs (Intel Xeon).", "rev-vdW-DF2 single point on a slab in our DFT code, with a search for lower electronic states, 2 runs (125 to 168 atoms): 539 to 773 s each on 32 vCPUs (AMD EPYC).", "r²SCAN+rVV10 single point on a slab in our DFT code, with a search for lower electronic states, 2 runs (125 to 168 atoms): 586 to 687 s each on 16 vCPUs (AMD EPYC, Intel Xeon).", "optB88-vdW single point on a slab in our DFT code, with a search for lower electronic states, 2 runs (125 to 168 atoms): 181 to 498 s each on 16 vCPUs (Intel Xeon).", "RPBE single point on a slab in our DFT code, with a search for lower electronic states, 2 runs (125 to 168 atoms): 91 to 141 s each on 16 vCPUs (AMD EPYC).", "rev-vdW-DF2 force constants of an adsorbate by finite differences in our DFT code, 8 runs (168 atoms): 1,669 to 7,086 s each on 16 vCPUs (AMD EPYC, Intel Xeon)."]}